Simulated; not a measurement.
{"formula": "Ba2ZrO4", "space_group": "I4/mmm", "property": "point defect", "of": {"defect": "interstitial O"}, "method": {"name": "HSE06 supercell at one k-point, with the atoms held where r²SCAN left them after a search in PBEsol, and corrected for its size", "program": "VASP 6.6.1, with our DFT code for the band gap and the permittivities, and pydefect 0.10.1 for the correction", "known_error": "This sort of defect wasn't checked systematically, but donors' levels deeper than 0.1 eV were 0.3 eV from measured ones on average, and anion vacancies' 0.5 eV."}, "notes": ["Charges from 0 to −2 were calculated, in a supercell of 63 atoms whose images lie 11.2 Å apart. There, at one mean-value k-point, away from Γ, VASP relaxed nine defect structures with PBEsol, and then, with r²SCAN, the best at each charge that the defect held. A relaxation stops, often at its first step in the second functional, once it is predicted to gain under 4 meV more in the first or 8 meV in the second, and that gain is counted. One that runs out of steps may have up to 50 meV left. The size correction (after Kumagai and Oba) uses a static permittivity of 20 to 44 by axis.", "Only its likeliest places were calculated, so a lower one may have been missed. Only the nearest neighbours are listed, so longer bonds may be left out.", "The remaining notes are on the crystal's structure and ground state.", "The gap in r²SCAN is typically 20 to 30% too narrow, by our tests."], "caution": "Some of these results are doubtful; see the notes after them.", "structure": {"cell": {"a": 4.196, "c": 13.474}, "sites": [["Ba", "4e", 0, 0, 0.3527], ["Zr", "2a", 0, 0, 0], ["O", "4c", 0, 0.5, 0], ["O", "4e", 0, 0, 0.1572]], "relaxed_in": "r²SCAN", "starting_structure": "a calculated one from the Materials Project"}, "values": {"host_band_gap_eV": 4.6, "stable_charges": [0, -2], "further_charges_may_be_stable": true, "transition_levels": [{"charges": "0/-2", "above_valence_band_eV": 2.56, "below_conduction_band_eV": 2.04}]}, "ground_state": {"method": "r²SCAN", "program": "our DFT code", "energy_above_hull_meV_per_atom": 0, "magnetic_order": "none"}, "notes_on_the_results": {"notes": ["VASP then ran HSE06 on three of the defect's structures and on the perfect cell, with the atoms held. Those are the states that were stable in r²SCAN or might become so, and the hybrid hasn't tested any other charge. The valence-band top is the perfect cell's highest level, moved by r²SCAN's step from its k-point to the true top, and the gap of 4.6 eV is HSE06's by our DFT code.", "As the Fermi level rises through the gap, the defect's charge goes from 0 to −2. (0/−2) lies 2.56 eV above the valence-band top and 2.04 eV below the conduction-band bottom. It takes more than one electron at once (negative U), and there the charge −1 lies 0.43 eV higher. No positive state was found to be stable in the gap.", "Counting from the valence-band top, the study from r²SCAN's energies, in the same gap, has (0/−2) at 2.46 eV.", "At a charge of −2, it has 4 Ba at 2.45 Å and 4 O at 2.88 Å. At a charge of 0, it has 1 O at 1.48 Å, and one O atom has moved 0.7 Å away from it.", "At a charge of 0, HSE06 leaves a force of 1.0 eV/Å, net of any in the perfect cell, on an atom, so that state might gain up to some tenths of an eV by relaxing.", "No run was made at a positive charge, since the search stops where PBEsol shows no level of the defect's own for more holes, so such a state isn't ruled out.", "HSE06 often makes so wide a gap too narrow, by a few tenths of an eV or, in the widest, by over 2 eV, so levels may lie further from one edge or both than is given, and one just inside the true gap may be missed."]}, "run_times": {"this_property": ["Our DFT code, r²SCAN single point (7 atoms, 72 k-points): 6 s on 4 vCPUs (AMD EPYC).", "Our DFT code, HSE06 single point with band energies (7 atoms, 75 k-points, bands at 3 k-points): 19 s on 16 vCPUs (AMD EPYC).", "Our DFT code, r²SCAN single point with band energies (7 atoms, 147 k-points, bands at 4 k-points): 6 s on 4 vCPUs (AMD EPYC).", "Our DFT code, r²SCAN DFPT Γ-point phonons, permittivity and Born charges with their ground state (7 atoms, 72 k-points, 72-point k-mesh for the density and further k-points of its own for the field's response): 48 s on 4 vCPUs (Intel Xeon Platinum 8259CL).", "pydefect, finite-size charge corrections, 8 runs: 2 to 3 s each on 4 vCPUs, summing to 20 s.", "Its runs, timed or not, include those on the perfect crystal, and the semilocal search for the defect's structures."]}}